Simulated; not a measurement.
{"formula": "Ba2TaO4", "space_group": "C2/m", "property": "plasma frequency and Fermi velocity", "method": {"name": "r²SCAN+rVV10", "program": "The DFT code and BoltzTraP2 26.3.1", "known_error": "In our tests on 28 metals, its plasma frequencies missed the measured ones by 13% in the median and were mostly too high, most of all in the magnets Fe and FeSn, at 1.7 and 2.6 times the measured."}, "notes": ["BoltzTraP2 interpolated the bands from 514 irreducible k-points. The sums over the Fermi surface are at 300 K, without spin–orbit coupling. The plasma frequency is Drude's, unscreened. All electrons are taken to have one mean free path λ, which isn't calculated. Correlations that make electrons heavier are left out.", "These are the figures of the magnetic order that is given, and can change much with that order.", "The remaining notes are on the crystal's structure and ground state.", "Without a U, r²SCAN+rVV10 can turn an insulating oxide or halide with moments into a metal."], "caution": "Some of these results are doubtful; see the notes after them.", "structure": {"cell": {"a": 18.834, "b": 3.983, "c": 3.986, "beta": 94.79}, "sites": [["Ba", "4i", 0.3813, 0, 0.4523], ["Ta", "2a", 0, 0, 0], ["O", "2b", 0, 0.5, 0], ["O", "2c", 0, 0, 0.5], ["O", "4i", 0.1048, 0, 0.0407]], "relaxed_in": "r²SCAN+rVV10", "starting_structure": "a calculated one from the Alexandria database"}, "values": {"plasma_frequency_eV": 2.19, "rms_fermi_velocity_1e5_m_per_s": 6.04, "resistivity_times_mean_free_path_1e-16_ohm_m2": 63.3, "lowest_plasma_frequency_eV": 0.21, "highest_plasma_frequency_eV": 3.1, "resistivity_times_mean_free_path_along_best_axis_1e-16_ohm_m2": 29.6, "resistivity_times_mean_free_path_along_worst_axis_1e-16_ohm_m2": null}, "ground_state": {"method": "r²SCAN+rVV10", "program": "dft", "energy_above_hull_meV_per_atom": null, "magnetic_order": "antiferromagnetic"}, "notes_on_the_results": {"notes": ["The plasma frequency is 3.10 eV along b, 2.17 along c and 0.21 normal to the bc plane, with a root mean square of 2.19. On their own k-mesh, these sums have 0.11 states per eV and atom at the Fermi level.", "The resistivity times λ is 29.6 × 10⁻¹⁶ Ω m² along b, 74.7 along c and 5400 normal to the bc plane, with a harmonic mean of 63.3. A product of over 999 isn't given as a value, since it is only rough, and the k-mesh's noise can make it far too low.", "The remaining notes are on the crystal's structure and ground state.", "The crystal's relaxation began in space group I4/mmm with 7 atoms in the primitive cell, and didn't keep that symmetry.", "The spin density's absolute value adds up to 0.50 μB per formula unit, and the moments within atomic spheres, without their signs, to 0.05. Before it's relaxed, this state lies 3.5 meV per atom below the one without spin, and 3.4 on a finer k-mesh. DFT often gives a metal weak moments that the real one lacks, so this one's may not be real.", "Another pattern of the spins is too close in energy to rank, so the pattern is in doubt, and with it the bands near the Fermi level.", "The energy above the hull has no value, since the competing phases weren't searched for spins that no one atom holds, which could lower them too. The crystal's state without spin lies at least 91 meV per atom above the hull, by our list of measured and predicted phases in the same method, and perhaps much more. Another structure of this formula, one from Alexandria in space group I4/mmm too but 26% smaller in volume, lies 72 meV per atom below the crystal's state without spin."]}, "run_times": {"this_property": ["r²SCAN+rVV10 single point with band energies, 5 runs (14 atoms, 400 k-points, spin-polarised): from 57 s (bands at 205 k-points) to 2.3 min (bands at 514 k-points) on 16 vCPUs (Intel Xeon), summing to 9.8 min.", "BoltzTraP2, band interpolation and Boltzmann transport, 3 runs (14 atoms): from 4 s (6 bands, 69 irreducible k-points) to 5 s (8 bands, 514 irreducible k-points) on 4 vCPUs, summing to 13 s.", "Together these used 2.6 vCPU-hours."]}}